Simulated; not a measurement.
{"formula": "Tc2O3F2", "space_group": "P-1", "property": "relaxed structure and formation energy", "method": {"name": "r²SCAN", "program": "dft", "known_error": "On oxides and halides in our tests, it missed measured formation enthalpies by 0.07 eV per atom and volumes by 1% on average. Its competing phases and elements may have used any of our builds. Put on one zero, their energies agreed within 0.13 meV per atom in nine of ten, but about one magnetic run in fifty ended in another state."}, "notes": ["A learned potential took the relaxation's first steps, and DFT finished it. No distortion of lower symmetry was looked for, except any that an order of spins or orbitals brings, so the crystal may be unstable against one.", "The hull is built from a list of measured and predicted phases of these elements, in the same method. Most of those were relaxed by a learned potential and then loosely by DFT, which in a few left the potential's cell as it was.", "In our tests the cohesive energies of 22 transition metals missed by 0.4 eV per atom on average, and a compound carries its elements' errors in proportion.", "The density takes Tc's mass number as 98.", "A label such as Tc1 counts that element's sites, in the structure's order.", "The formation energy is relative to hcp Tc, O₂ molecules and F₂ molecules.", "Our list of phases has no other structure of this formula, so none was compared.", "Technetium has no stable isotope, so this crystal is radioactive.", "A non-collinear magnetic order, of which none was calculated, may be lower.", "Its gap is called direct or indirect in the zone of the magnetic cell, which is twice as large as the crystal's primitive cell and folds its bands.", "r²SCAN can choose the wrong magnetic order, or give one to a crystal that really has none."], "caution": "Some of these results are doubtful; see the notes after them.", "values": {"formation_energy_eV_per_atom": -1.914, "energy_above_hull_meV_per_atom": 19, "cohesive_energy_eV_per_atom": 5.17, "band_gap_eV": 0.78, "gap_is_direct": false, "least_direct_gap_eV": 1.06, "density_g_per_cm3": 5.74, "volume_Å3_per_atom": 11.66, "magnetic_order": "antiferromagnetic", "kind_of_order_is_decided_in_this_method": true, "net_moment_μB_per_formula_unit": 0.0, "dimensions_of_bonding": 3, "is_polar": false, "nearest_neighbours_Å": {"Tc–O": 1.85, "Tc–F": 2.04}, "neighbours": {"Tc1": "4 O at 1.85 to 2.08 Å, 2 F at 2.04 Å and 1 Tc at 2.58 Å [TcO₄F₂ octahedron, uneven bonds, angles 84 to 98°]", "Tc2": "4 O at 1.85 to 2.03 Å and 2 F at 2.05 and 2.06 Å [TcO₄F₂ octahedron, angles 82 to 94°]", "O1": "2 Tc at 1.85 Å (140° apart)", "O2": "3 Tc (1 at 1.95, 1 at 1.97 and 1 at 1.99 Å)", "O3": "3 Tc (1 at 1.95, 1 at 2.03 and 1 at 2.08 Å)", "F1 and F2": "2 Tc at 2.04 to 2.06 Å (133 to 135° apart)"}, "lowest_mixture_of_other_formulas": [{"formula": "TcOF2", "space_group": "Cc", "share_of_atoms": 0.571, "formation_energy_eV_per_atom": -2.132, "structure_is_from": "our own calculations"}, {"formula": "TcO2", "space_group": "P2_1/c", "share_of_atoms": 0.429, "formation_energy_eV_per_atom": -1.667, "structure_is_from": "the Materials Project"}], "energy_above_that_mixture_meV_per_atom": 19}, "structure": {"cell": {"a": 4.903, "b": 5.47, "c": 6.702, "alpha": 103.04, "beta": 110.28, "gamma": 91.47}, "sites": [["Tc", "2i", 0.0804, 0.1764, 0.1799], ["Tc", "2i", 0.3925, 0.2896, 0.7944], ["O", "2i", 0.1672, -0.0172, 0.7225], ["O", "2i", 0.2359, 0.8565, 0.1102], ["O", "2i", 0.3721, 0.3633, 0.0866], ["F", "2i", 0.028, 0.4763, 0.7052], ["F", "2i", 0.3994, 0.2519, 0.4837]], "relaxed_in": "r²SCAN", "before_relaxation": {"source": "a guess, made by putting other elements into another crystal's structure, and relaxing or resizing it with learned potentials", "space_group": "P-1", "cell": {"a": 4.962, "b": 5.444, "c": 6.672, "alpha": 105.03, "beta": 111.24, "gamma": 91.46}, "sites": [["Tc", "2i", 0.0828, 0.1686, 0.1884], ["Tc", "2i", 0.4049, 0.3088, 0.8205], ["O", "2i", 0.1571, 0.0023, 0.725], ["O", "2i", 0.245, 0.8503, 0.0953], ["O", "2i", 0.3485, 0.3505, 0.1027], ["F", "2i", 0.0429, 0.4854, 0.7053], ["F", "2i", 0.4015, 0.2474, 0.5001]]}}, "notes_on_the_results": {"notes": ["Through its 4 O and 2 F, each Tc shares an edge with 1 Tc, and corners with 7 Tc (Tc–O/F–Tc 126 to 140°).", "Without a U, the gap in r²SCAN of a compound with moments on an open d shell can be several times too narrow."]}, "run_times": {"relaxation_and_ground_state": ["The learned potential PET-MAD, first guess at the structure, which DFT may not use (14 atoms): 17 s on 4 vCPUs (Intel Xeon).", "r²SCAN single point, 61 runs: from 6 s (14 atoms, 180 k-points, light settings) to 66 s (28 atoms, 140 k-points, spin-polarised) on 16 vCPUs, summing to 29 min.", "r²SCAN single point, 3 runs (14 atoms, 60 k-points, spin-polarised): 19 to 22 s each on 4 vCPUs (Intel Xeon), summing to 61 s.", "r²SCAN relaxation, 17 runs (spin-polarised): from 22 s (14 atoms, 120 k-points, 7 steps) to 5.0 min (28 atoms, 120 k-points, 14 steps) on 16 vCPUs, summing to 26 min.", "r²SCAN single point, 2 runs (14 atoms, spin-polarised, light settings): 80 s (180 k-points) and 90 s (216 k-points) on 16 vCPUs (Intel Xeon).", "r²SCAN single point (14 atoms, 60 k-points, spin-polarised): 71 s on 4 vCPUs (Intel Xeon).", "r²SCAN single point with band energies, 3 runs (28 atoms, 140 k-points, spin-polarised): from 32 s (bands at 15 k-points) to 3.5 min (bands at 215 k-points) on 16 vCPUs (Intel Xeon), summing to 4.9 min.", "Together these used 17 vCPU-hours."]}}